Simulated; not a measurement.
{"formula": "C8H16CuN6O7", "space_group": "P-1", "property": "relaxed structure and formation energy", "method": {"name": "r²SCAN+rVV10", "program": "dft", "known_error": "On molecular and organic crystals with hydrogen in our tests, none with a Hubbard U, it put 14 formation energies 0.1 eV per atom below their measured enthalpies, and made volumes 5% too small, on average. Its competing phases and elements may have used any of our builds. Put on one zero, their energies agreed within 0.13 meV per atom in nine of ten, but about one magnetic run in fifty ended in another state."}, "notes": ["The hull is built from a list of measured and predicted phases of these elements, in the same method. Most of those were relaxed by a learned potential and then loosely by DFT, which in a few left the potential's cell as it was.", "In our tests the cohesive energies of 22 transition metals missed by 0.4 eV per atom on average, and a compound carries its elements' errors in proportion.", "The formation energy leaves out zero-point energy, which matters with so much hydrogen, and in our tests those of compounds rich in N–H bonds lay 0.06 to 0.19 eV per atom below their measured enthalpies.", "The cohesive energy is relative to free atoms, and not to free molecules.", "An organic compound can lie far above the hull and still keep, since its bonds change only over high barriers.", "The groups are judged by their atoms' distances, and leave out bonds to metals.", "A label such as C1 counts that element's sites, in the structure's order.", "The formation energy is relative to fcc Cu, graphite, O₂ molecules, N₂ molecules and H₂ molecules.", "Our list of phases has no other structure of this formula, so none was compared.", "r²SCAN binds monovalent Cu in oxides too weakly against divalent Cu and the metal, by about 0.1 eV for each Cu atom in our test against measurement. So it makes Cu₂O unstable against CuO and Cu, though the real one is stable.", "Without a U, the gap in r²SCAN+rVV10 of a compound with moments on an open d shell can be several times too narrow.", "r²SCAN+rVV10 can choose the wrong magnetic order, or give one to a crystal that really has none."], "caution": "Some of these results are doubtful; see the notes after them.", "structure": {"cell": {"a": 8.96, "b": 8.96, "c": 10.092, "alpha": 62.18, "beta": 73.8, "gamma": 82.09}, "sites": [["Cu", "2i", 0.0803, 0.2317, 0.0693], ["C", "2i", 0.0499, 0.1472, 0.8468], ["C", "2i", 0.0537, 0.6804, 0.5483], ["C", "2i", 0.0933, 0.7442, 0.1258], ["C", "2i", 0.1361, 0.5837, 0.7613], ["C", "2i", 0.1621, 0.5722, 0.6224], ["C", "2i", 0.3862, 0.2279, 0.1329], ["C", "2i", 0.4639, 0.9639, 0.1983], ["C", "2i", 0.4854, 0.8777, 0.8393], ["O", "2i", 0.0626, 0.0889, 0.755], ["O", "2i", 0.1019, 0.7039, 0.0185], ["O", "2i", 0.1459, 0.1244, 0.928], ["O", "2i", 0.1885, 0.7047, 0.2053], ["O", "2i", 0.2597, 0.0189, 0.5243], ["O", "2i", 0.4592, 0.5267, 0.2173], ["O", "2i", 0.5009, 0.7754, 0.5488], ["N", "2i", 0.0188, 0.692, 0.7708], ["N", "2i", 0.03, 0.2515, 0.361], ["N", "2i", 0.2066, 0.4913, 0.8821], ["N", "2i", 0.2641, 0.1427, 0.1521], ["N", "2i", 0.3144, 0.9807, 0.1919], ["N", "2i", 0.4602, 0.1896, 0.7525], ["H", "2i", 0.0323, 0.7152, 0.4375], ["H", "2i", 0.1168, 0.1636, 0.383], ["H", "2i", 0.1992, 0.0119, 0.6236], ["H", "2i", 0.1963, 0.5513, 0.9489], ["H", "2i", 0.2489, 0.4971, 0.5817], ["H", "2i", 0.2438, 0.8895, 0.2089], ["H", "2i", 0.3208, 0.4653, 0.8461], ["H", "2i", 0.3238, 0.9164, 0.5452], ["H", "2i", 0.3444, 0.1741, 0.8055], ["H", "2i", 0.3537, 0.5699, 0.2123], ["H", "2i", 0.377, 0.3612, 0.1007], ["H", "2i", 0.3713, 0.8457, 0.8451], ["H", "2i", 0.4139, 0.1519, 0.4715], ["H", "2i", 0.4551, 0.4166, 0.3086], ["H", "2i", 0.4842, 0.2303, 0.5492], ["H", "2i", 0.4956, 0.7178, 0.2373]], "relaxed_in": "r²SCAN+rVV10", "before_relaxation": {"source": "a measured one from the Crystallography Open Database", "space_group": "P-1", "cell": {"a": 9.034, "b": 9.281, "c": 10.174, "alpha": 63.81, "beta": 74.37, "gamma": 82.41}, "sites": [["Cu", "2i", 0.0795, 0.2382, 0.0608], ["C", "2i", 0.0408, 0.1478, 0.8479], ["C", "2i", 0.0534, 0.6809, 0.5555], ["C", "2i", 0.1005, 0.7477, 0.1229], ["C", "2i", 0.1313, 0.5833, 0.7648], ["C", "2i", 0.1572, 0.5763, 0.6259], ["C", "2i", 0.3865, 0.228, 0.1275], ["C", "2i", 0.4589, 0.9778, 0.1892], ["C", "2i", 0.4903, 0.8732, 0.844], ["O", "2i", 0.0465, 0.0844, 0.763], ["O", "2i", 0.1033, 0.7017, 0.0213], ["O", "2i", 0.1426, 0.1353, 0.9194], ["O", "2i", 0.199, 0.7176, 0.1947], ["O", "2i", 0.2488, 0.0258, 0.5249], ["O", "2i", 0.4607, 0.5237, 0.2265], ["O", "2i", 0.4999, 0.7761, 0.5458], ["N", "2i", 0.0172, 0.688, 0.7771], ["N", "2i", 0.0289, 0.2543, 0.3544], ["N", "2i", 0.2023, 0.492, 0.8827], ["N", "2i", 0.2643, 0.1521, 0.1414], ["N", "2i", 0.3129, 0.9964, 0.1796], ["N", "2i", 0.4675, 0.1708, 0.7638], ["H", "2i", 0.042, 0.7033, 0.4601], ["H", "2i", 0.102, 0.1849, 0.3761], ["H", "2i", 0.1938, 0.0265, 0.6068], ["H", "2i", 0.194, 0.5501, 0.9314], ["H", "2i", 0.2298, 0.5135, 0.5896], ["H", "2i", 0.2565, 0.9199, 0.1955], ["H", "2i", 0.3022, 0.4599, 0.8567], ["H", "2i", 0.303, 0.94, 0.5442], ["H", "2i", 0.362, 0.1718, 0.7985], ["H", "2i", 0.3709, 0.5647, 0.2255], ["H", "2i", 0.3879, 0.3374, 0.1014], ["H", "2i", 0.3933, 0.8475, 0.8465], ["H", "2i", 0.4308, 0.1647, 0.4625], ["H", "2i", 0.4554, 0.4306, 0.2991], ["H", "2i", 0.4833, 0.238, 0.5341], ["H", "2i", 0.4895, 0.7505, 0.2308]]}}, "values": {"formation_energy_eV_per_atom": -0.496, "energy_above_hull_meV_per_atom": 167, "cohesive_energy_eV_per_atom": 4.49, "band_gap_eV": 1.43, "gap_is_direct": true, "least_direct_gap_eV": 1.43, "density_g_per_cm3": 1.79, "volume_Å3_per_atom": 9.05, "magnetic_order": "antiferromagnetic", "kind_of_order_is_decided_in_this_method": false, "net_moment_μB_per_formula_unit": 0.0, "covalent_groups_of_non_metals_per_formula_unit": {"C2O4": 1, "C3H5N3": 2, "H2O": 3}, "dimensions_of_bonding": 0, "is_polar": false, "nearest_neighbours_Å": {"O–H": 0.97, "N–H": 1.02, "C–H": 1.08, "C–O": 1.23, "C–N": 1.34, "Cu–N": 1.96}, "neighbours": {"Cu": "3 N (1 at 1.96, 1 at 1.98 and 1 at 2.39 Å) and 3 O (1 at 1.96, 1 at 1.99 and 1 at 2.83 Å) [CuN₃O₃ octahedron, uneven bonds, angles 76 to 96°; 2 more N at 2.92 to 2.94 Å]", "C1 and C3": "2 O at 1.23 to 1.28 Å (126° apart) and 1 C at 1.54 Å", "C2 and C6": "1 H at 1.08 Å, 1 N at 1.34 Å and 1 C at 1.38 to 1.39 Å (N–C–C 108 to 111°)", "C4 and C7": "2 N at 1.34 to 1.38 Å and 1 C at 1.39 to 1.40 Å", "C5 and C8": "1 H at 1.08 Å and 2 C at 1.38 to 1.40 Å (C–C–C 105°)", "O1": "1 C at 1.23 Å and 1 Cu at 2.83 Å (C–O–Cu 106°)", "O2 and O3": "1 C at 1.27 to 1.28 Å and 1 Cu at 1.96 to 1.99 Å (C–O–Cu 114 to 115°)", "O4": "1 C at 1.24 Å", "O5, O6 and O7": "2 H at 0.97 to 0.99 Å (104 to 109° apart)", "N1 and N4": "1 C at 1.34 Å, 1 N at 1.36 Å (C–N–N 106°) and 1 Cu at 1.96 to 1.98 Å", "N2 and N5": "1 H at 1.02 Å, 1 C at 1.34 Å and 1 N at 1.36 Å (C–N–N 111°)", "N3": "2 H at 1.02 Å (110° apart), 1 C at 1.38 Å and 1 Cu at 2.39 Å (C–N–Cu 114°)", "N6": "2 H at 1.02 Å (111° apart) and 1 C at 1.38 Å", "H1, H5, H11 and H12": "1 C at 1.08 Å", "H2": "1 N at 1.02 Å, facing 1 O at 2.05 Å (N–H···O 149°)", "H3, H8, H10 and H13": "1 O at 0.97 to 0.99 Å, facing 1 O at 1.75 to 1.88 Å (O–H···O 156 to 175°)", "H4, H6, H7, H9 and H16": "1 N at 1.02 Å, facing 1 O at 1.81 to 1.89 Å (N–H···O 152 to 171°)", "H14": "1 O at 0.98 Å, facing 1 O at 1.73 Å (O–H···O 165°)", "H15": "1 O at 0.98 Å, facing 1 N at 1.86 Å (O–H···N 167°)"}, "shortest_distances_of_other_pairs_Å": {"Cu–C": 2.75}, "lowest_mixture_of_other_formulas": [{"formula": "NH4CH2O2N", "space_group": "Ibam", "share_of_atoms": 0.47, "formation_energy_eV_per_atom": -0.731, "structure_is_from": "the Materials Project"}, {"formula": "NH4HCO3", "space_group": "Pccn", "share_of_atoms": 0.329, "formation_energy_eV_per_atom": -0.965, "structure_is_from": "the Materials Project"}, {"formula": "C", "share_of_atoms": 0.135}, {"formula": "N2", "space_group": "P4_2/mnm", "share_of_atoms": 0.04, "formation_energy_eV_per_atom": -0.047, "structure_is_from": "the Materials Project"}, {"formula": "Cu", "share_of_atoms": 0.026}], "energy_above_that_mixture_meV_per_atom": 167}, "measured": ["Measured at 295 K: a = 9.034 Å, b = 9.281 Å, c = 10.174 Å, α = 63.81°, β = 74.37° and γ = 82.41° (New Journal of Chemistry, 2014; COD 7054021). The relaxed volume is 6.7% smaller. In the measured cell, the relaxed fractional coordinates put every atom but H within 0.18 Å of its measured place, and every H within 0.29 Å. A measured place of H is often rough, above all where it was found with X-rays, which hardly see H and put it too near the atom that it is bonded to."], "notes_on_the_results": {"notes": ["DFT reaches this structure both by itself and after a learned potential has taken the relaxation's first steps. No distortion of lower symmetry was looked for, except any that an order of spins or orbitals brings, so the crystal may be unstable against one.", "The lowest orders that were compared lie within 1 meV per magnetic atom of each other, so in this method the crystal would order only below about 10 K, if at all, unless other pairs of spins couple more strongly.", "Its volume ends 7% smaller than in the measured structure from which it began. The calculation leaves out thermal and zero-point expansion.", "The strongest bonds, judged by their lengths, form separate Cu₂C₁₆O₈N₁₂H₂₀ and H₂O groups, and the shortest contact between those is O–H at 1.73 Å. That joins two of one kind of part, and not parts of different kinds. Between atoms other than H it is O–O at 2.70 Å.", "The magnetic order is undecided, since the lowest states are too close to rank with confidence.", "The gap depends on the order: in r²SCAN+rVV10 and on the same k-points, another state, with a net moment of 1.0 μB per formula unit, has a gap that is 0.08 eV narrower.", "The band gap is direct, at the zone-boundary point k = (0, 0, 0.5). The conduction bands are as low at the zone-boundary point k = (0, 0.5, 0.5), to within 0.01 eV. Here k is in the reciprocal axes of the conventional cell."]}, "run_times": {"relaxation_and_ground_state": ["The learned potential PET-MAD, first guess at the structure, which DFT may not use (76 atoms): 62 s on 4 vCPUs (AMD EPYC).", "r²SCAN+rVV10 single point, 24 runs: from 10 s (76 atoms, 12 k-points, light settings) to 72 s (152 atoms, 6 k-points, spin-polarised, light settings) on 16 vCPUs, summing to 8.8 min.", "r²SCAN+rVV10 relaxation, 4 runs (76 atoms, spin-polarised): from 93 s to 3.6 min (both of those: 72 k-points, 2 steps) on 16 vCPUs (Intel Xeon), summing to 9.2 min.", "r²SCAN+rVV10 single point with band energies, 2 runs (76 atoms, 72 k-points, spin-polarised): 2.9 min (bands at 14 k-points) and 4.3 min (bands at 78 k-points) on 16 vCPUs (Intel Xeon).", "Together these used 6.8 vCPU-hours."]}}